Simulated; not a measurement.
{"material": "amorphous Hf₅₆Ba₄₄ oxide", "family": "amorphous high-κ oxides", "design": {"base": "Hf", "second": "Ba", "second_percent": 44, "third": null, "third_percent": 0, "fourth": null, "fourth_percent": 0, "nitrogen": 0}, "nominal_atomic_percent": {"Ba": 17.19, "Hf": 21.88, "O": 60.94}, "method": "One cell of this glass, which learned potentials quenched from the melt and DFT then relaxed. One cell's values scatter about the glass's. Springs kept the hot anions from pairing. So fast a quench leaves more disorder than a real glass has, and the composition may really crystallise or unmix. VASP then calculated the cells in r²SCAN+rVV10 at one k-point, without spin. A cell counts as relaxed if no force is over 0.15 eV/Å. A learned potential proposes how the ions follow a strain or a field, and directions in which it slides are pinned. That can leave one cell's modulus a fifth too high. The moduli are Voigt's averages, an upper bound. Neighbours are counted within 1.32 times the cation's usual distance to its three nearest anions, and their means are over the cations. The mean bond length averages each kind of bond's median. The formation energy is from the elements' crystals and molecules, whose runs had their own cutoff and k-meshes, with no correction. The electrons' responses are plain r²SCAN's. The spectrum is of independent electrons on a finer mesh, with the empty bands raised by HSE06's shift. Tauc's line is fitted where α is 30,000 to 200,000 per cm, and no gap is given where it ends well below the cells' lowest transitions. The index is at 633 nm, from ε∞ in a finite field, with that spectrum's dispersion.", "check_against_measurements": {"summary": "Against measurements on dense films and bulk glasses of oxides and oxynitrides, this method's mean error, and its root-mean-square error in a change, were: density 1% low and 5% (45 cases); Young's modulus 18% low and 21% (29 cases); index 1% high and 3% (34 cases); dielectric constant κ 3% low and 37% (76 cases); Tauc gap 13% low and 23% (31 cases, and 1 with no value). Over amorphous materials of all sorts, they were 1% high and 2% for 50 bond lengths, and 1% high and 13% for 53 coordination numbers. No formation energy or thermal conductivity was compared.", "properties": {"density": {"bar": "met", "least_change_taken_as_resolved": "12%"}, "Young's modulus": {"bar": "missed, with an error in a change of 21% (23% among films), against a bar of 11% and 64% for predicting no change", "least_change_taken_as_resolved": "26%"}, "refractive index": {"bar": "missed, with an error in a change of 4.1% among films, against a bar of 3.5% and 19% for predicting no change", "least_change_taken_as_resolved": "7%"}, "dielectric constant κ": {"bar": "missed, with an error in a change of 37% (45% among films), against a bar of 15% and 90% for predicting no change", "least_change_taken_as_resolved": "57%"}, "Tauc gap": {"bar": "missed, with an error in a change of 23%, against a bar of 9% and 39% for predicting no change", "least_change_taken_as_resolved": "26%"}, "mean bond length": {"bar": "missed, with an error in a change of 2.7% among films, against a bar of 2% and 22% for predicting no change", "least_change_taken_as_resolved": "4%"}, "mean coordination number": {"bar": "missed, with an error in a change of 13% (15% among films), against a bar of 10% and 69% for predicting no change", "least_change_taken_as_resolved": "17%"}}}, "atoms_in_the_cell": {"Ba": 17, "Hf": 22, "O": 61}, "density_g_per_cm3": 7.195, "youngs_modulus_gpa": 75.589, "mean_coordination": 6.333, "mean_bond_length_angstrom": 2.412, "formation_energy_ev_per_atom": -3.528, "bulk_modulus_gpa": 50.815, "shear_modulus_gpa": 30.186, "failures": [], "structure_from_the_learned_potential": {"cubic_cell_side_angstrom": 11.888, "positions_angstrom": {"Ba": [[3.601, 11.55, 6.824], [9.682, 4.594, 0.983], [0.179, 7.529, 0.366], [6.564, 2.824, 4.968], [2.693, 5.06, 9.56], [3.202, 5.206, 5.904], [8.617, 1.227, 9.946], [11.205, 6.703, 8.031], [7.095, 5.716, 8.417], [4.045, 8.134, 8.912], [2.222, 9.966, 3.097], [5.004, 2.637, 8.575], [6.935, 8.777, 5.712], [1.959, 1.913, 3.575], [10.502, 11.595, 6.939], [2.847, 4.913, 1.53], [7.619, 8.713, 1.626]], "Hf": [[11.676, 1.392, 0.614], [0.134, 5.479, 3.776], [6.051, 5.923, 11.723], [10.598, 10.64, 2.397], [1.561, 8.601, 6.536], [5.906, 2.681, 0.045], [10.669, 8.303, 4.709], [2.601, 1.643, 11.221], [1.205, 11.152, 9.436], [4.032, 8.296, 0.654], [4.878, 11.279, 10.77], [10.453, 10.384, 10.866], [1.042, 2.338, 7.217], [8.452, 1.24, 1.619], [9.199, 3.336, 7.354], [8.265, 11.404, 4.3], [7.036, 9.277, 9.702], [6.289, 5.534, 2.808], [5.123, 11.699, 2.364], [10.305, 2.11, 4.277], [11.527, 3.73, 9.609], [8.838, 5.716, 4.587]], "O": [[2.081, 7.034, 7.581], [3.819, 0.312, 3.684], [2.93, 2.398, 6.586], [4.093, 6.603, 11.249], [2.977, 9.392, 5.483], [10.526, 4.232, 4.379], [5.535, 10.529, 8.965], [4.602, 9.844, 1.851], [5.327, 7.036, 1.657], [6.728, 7.544, 10.694], [0.694, 4.283, 7.725], [7.283, 6.89, 3.979], [9.201, 1.986, 5.873], [11.074, 11.611, 9.411], [10.306, 2.176, 2.122], [2.382, 7.862, 1.5], [6.642, 8.186, 8.068], [5.974, 1.193, 10.522], [2.071, 9.785, 8.125], [6.342, 1.344, 1.693], [8.247, 1.508, 3.609], [5.03, 4.739, 4.074], [9.798, 4.687, 8.791], [7.871, 4.373, 3.333], [4.01, 0.514, 0.51], [8.03, 11.062, 6.181], [7.634, 6.055, 1.046], [10.352, 0.026, 4.137], [6.508, 10.283, 11.451], [9.418, 7.211, 5.941], [0.261, 9.47, 10.396], [5.481, 4.335, 1.244], [8.209, 4.68, 6.195], [10.801, 2.292, 8.154], [6.388, 10.962, 3.761], [9.172, 9.524, 3.982], [7.997, 2.562, 0.167], [10.836, 2.763, 11.214], [10.241, 6.706, 3.445], [0.123, 1.974, 5.415], [0.157, 5.516, 10.353], [1.544, 2.427, 0.931], [9.98, 0.199, 0.192], [6.383, 4.299, 10.615], [1.504, 2.675, 9.68], [11.527, 9.207, 6.353], [8.558, 11.196, 2.113], [7.554, 2.686, 8.092], [1.188, 0.372, 7.711], [3.168, 0.248, 9.731], [8.952, 9.778, 9.735], [4.721, 5.053, 7.959], [1.799, 4.431, 3.897], [0.264, 11.853, 2.071], [0.602, 7.084, 5.029], [11.719, 9.229, 3.2], [3.961, 3.115, 11.135], [10.259, 9.387, 0.774], [0.245, 5.461, 1.849], [3.722, 9.562, 11.009], [0.978, 0.283, 11.268]]}}, "structure_relaxed_by_dft": {"cubic_cell_side_angstrom": 11.865, "positions_angstrom": {"Ba": [[3.621, 11.52, 6.888], [9.673, 4.593, 0.975], [0.163, 7.529, 0.409], [6.528, 2.846, 4.958], [2.661, 5.06, 9.554], [3.169, 5.181, 5.901], [8.62, 1.244, 9.918], [11.174, 6.713, 8.068], [7.121, 5.73, 8.386], [4.059, 8.092, 8.873], [2.259, 9.872, 3.185], [5.0, 2.671, 8.56], [6.689, 8.815, 5.62], [1.937, 1.879, 3.583], [10.473, 11.566, 6.93], [2.825, 4.884, 1.528], [7.601, 8.738, 1.628]], "Hf": [[11.656, 1.386, 0.621], [0.134, 5.477, 3.782], [6.026, 5.923, 11.682], [10.594, 10.615, 2.424], [1.599, 8.546, 6.528], [5.909, 2.691, 0.035], [10.664, 8.292, 4.712], [2.595, 1.635, 11.201], [1.204, 11.116, 9.425], [4.008, 8.28, 0.64], [4.869, 11.257, 10.723], [10.43, 10.357, 10.85], [1.034, 2.325, 7.226], [8.441, 1.246, 1.607], [9.178, 3.326, 7.314], [8.254, 11.393, 4.3], [7.021, 9.266, 9.634], [6.283, 5.548, 2.789], [5.099, 11.683, 2.337], [10.27, 2.115, 4.271], [11.488, 3.717, 9.587], [8.823, 5.726, 4.577]], "O": [[2.03, 6.996, 7.626], [3.814, 0.28, 3.693], [2.925, 2.404, 6.585], [4.065, 6.589, 11.227], [3.141, 9.233, 5.554], [10.5, 4.226, 4.399], [5.495, 10.508, 8.916], [4.573, 9.83, 1.832], [5.327, 7.048, 1.634], [6.684, 7.529, 10.611], [0.68, 4.279, 7.714], [7.264, 6.904, 3.979], [9.156, 1.938, 5.867], [11.057, 11.592, 9.4], [10.302, 2.178, 2.122], [2.378, 7.84, 1.535], [6.637, 8.188, 7.993], [5.969, 1.198, 10.487], [2.076, 9.754, 8.104], [6.331, 1.351, 1.682], [8.236, 1.525, 3.599], [5.009, 4.752, 4.054], [9.769, 4.669, 8.77], [7.855, 4.379, 3.311], [4.016, 0.513, 0.499], [7.961, 11.003, 6.17], [7.622, 6.07, 1.026], [10.341, 0.028, 4.141], [6.502, 10.26, 11.401], [9.463, 7.163, 5.947], [0.259, 9.433, 10.372], [5.475, 4.338, 1.233], [8.166, 4.658, 6.159], [10.773, 2.278, 8.136], [6.393, 10.919, 3.699], [9.185, 9.519, 3.986], [7.989, 2.583, 0.163], [10.811, 2.746, 11.193], [10.236, 6.702, 3.432], [0.106, 1.964, 5.422], [0.138, 5.495, 10.363], [1.545, 2.425, 0.931], [9.957, 0.203, 0.189], [6.372, 4.296, 10.576], [1.492, 2.658, 9.644], [11.566, 9.23, 6.305], [8.558, 11.185, 2.126], [7.535, 2.686, 8.071], [1.187, 0.355, 7.694], [3.165, 0.252, 9.701], [8.942, 9.741, 9.709], [4.709, 5.112, 7.956], [1.777, 4.398, 3.9], [0.283, 11.829, 2.082], [0.654, 7.08, 5.019], [11.722, 9.183, 3.18], [3.946, 3.117, 11.11], [10.226, 9.373, 0.781], [0.255, 5.435, 1.852], [3.703, 9.546, 10.968], [0.978, 0.274, 11.251]]}}, "run_times": ["melt and quench on the learned potential PET-MAD-S 1.6 (with VASP's single points, to correct its pressure), 6 runs (100 to 102 atoms): 8,774 to 12,911 s each on 4 vCPUs (AMD EPYC, Intel Xeon).", "r²SCAN+rVV10 relaxation in VASP, 6 runs (100 to 102 atoms): 360 to 2,028 s each on 16 vCPUs (AMD EPYC, Intel Xeon).", "r²SCAN response to a field in VASP, 4 runs (100 to 102 atoms): 1,138 to 2,937 s each on 16 vCPUs (AMD EPYC, Intel Xeon).", "r²SCAN+rVV10 force constants in VASP, 4 runs (100 to 102 atoms): 730 to 1,055 s each on 16 vCPUs (AMD EPYC, Intel Xeon).", "r²SCAN+rVV10 elastic constants in VASP, 6 runs (100 to 102 atoms): 1,299 to 3,896 s each on 16 vCPUs (AMD EPYC, Intel Xeon).", "HSE06 levels in VASP, 4 runs (100 to 102 atoms): 259 to 364 s each on 16 vCPUs (AMD EPYC, Intel Xeon).", "r²SCAN optical spectrum in VASP, 4 runs (100 to 102 atoms): 674 to 1,482 s each on 16 vCPUs (AMD EPYC, Intel Xeon)."]}